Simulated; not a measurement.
{"formula": "CrRh3", "space_group": "Pm-3m", "property": "lattice thermal conductivity", "of": {"temperature_K": 300}, "method": {"name": "the phonons' Boltzmann equation with three-phonon, four-phonon and isotope scattering but none by electrons or spins, and wave-like tunnelling between branches, on forces from r²SCAN", "program": "The DFT code, phono3py 4.13 and FourPhonon 1.3, with our own scripts for the force constants", "known_error": "In our test on six metals, against the lattice's part in published calculations that have the electrons' scattering, three came within 15% and three were about 2 to 4 times too high, and four carbides and nitrides that we checked for their high values were 4 to 9 times too high."}, "notes": ["The conductivity is a mean over directions, for the perfect lattice as it is at 0 K, whether or not that survives to this temperature.", "The force constants were fitted to the forces in 54 randomly displaced supercells, without the long-range forces of Born charges, which need a gap.", "The forces are those of the antiferromagnetic state that was calculated, at 0 K. Heat that the spins carry is left out, and so is their scattering of phonons. That scattering would lower the lattice's part, above all where the spins are disordered.", "In r²SCAN the crystal has no gap, or one of under 0.1 eV. Heat that electrons carry, which is most of a good metal's, is left out, and so is their scattering of phonons. In our test, InAs, InSb and black phosphorus, whose calculated gaps are under 0.1 eV, came within 13% of their measured conductivities. Cu, TiC and θ-TaN came within 15% of the lattice's part in published calculations that have that scattering, but W was 4 times as high. Al was about 2 to 3.5 times as high as published even without it. TiN, HfN, TaC and NbC, which were checked for their high values, were 4 to 9 times as high as published lattice parts.", "The strongest bonds set the cubic forces' share, which says little of a loosely held atom.", "The carriers' medians are weighted by the heat that each mode carries, and that of the free path needn't be the product of the other two. These medians follow whichever modes still carry the heat, so more scattering can raise them.", "Branches are counted from the lowest at each wavevector.", "The phonons' mesh has 3,375 wavevectors, and a listed mode's share of the heat is that of all its equivalent wavevectors together. The modes nearest Γ also stand for the longer waves that the mesh misses, so their shares, and those of the lowest frequencies, depend on the mesh. The four-phonon rates are sampled at random, so the lifetime and share of a mode that is scattered mostly that way can be far off.", "Tunnelling between branches is in the conductivity, and is left out of the shares of the heat and of the medians. Tunnelling isn't calculated again for any figure in grains, with one isotope or without four-phonon scattering.", "The grains' walls are taken to scatter every phonon.", "The heat capacity and the diffusivity too are the vibrations' alone.", "The supercells' electrons are smeared by 0.2 eV, which weakens any anomaly that comes from the Fermi surface.", "Wavevectors q are in the reciprocal axes of the conventional cell.", "The remaining notes are on the crystal's structure and ground state.", "r²SCAN can give a metal moments that are too large, or that the real one lacks, and can choose the wrong order."], "values": {"conductivity_W_per_m_K": 18, "isotopically_pure_conductivity_W_per_m_K": 18, "conductivity_in_100_nm_grains_W_per_m_K": 13, "lattice_thermal_diffusivity_mm2_per_s": 6.3, "isochoric_heat_capacity_MJ_per_m3_K": 2.87, "heat_carriers": {"median_free_path_nm": 26, "median_speed_km_per_s": 2.3, "median_lifetime_ps": 14, "percent_of_heat_capacity_that_carries_half_the_heat": 7.8}, "frequency_below_which_heat_is_carried_cm-1": {"50%": 127, "90%": 184}, "percent_of_heat_by_frequency_cm-1": {"0 to 40": 8, "40 to 60": 5, "60 to 80": 6, "80 to 100": 9, "100 to 120": 13, "120 to 140": 21, "140 to 160": 12, "160 to 180": 13, "180 to 200": 9, "over 200": 4}, "percent_of_heat_by_branch": {"1": 17, "2": 23, "3": 29, "4": 6, "5": 3, "6": 6, "7 to 12": 17}, "modes_that_carry_the_most_heat": [{"branch": 3, "at": "q = (1/15, 0, 0)", "equivalent_wavevectors": 6, "frequency_cm-1": 34, "speed_km_per_s": 5.7, "lifetime_ps": 81, "percent_of_heat": 3.7}, {"branch": 3, "at": "q = (1/5, 2/15, 1/15)", "equivalent_wavevectors": 48, "frequency_cm-1": 124, "speed_km_per_s": 4.1, "lifetime_ps": 19, "percent_of_heat": 2.0}, {"branch": 1, "at": "q = (1/15, 1/15, 0)", "equivalent_wavevectors": 12, "frequency_cm-1": 24, "speed_km_per_s": 2.9, "lifetime_ps": 96, "percent_of_heat": 1.9}, {"branch": 3, "at": "q = (1/15, 1/15, 0)", "equivalent_wavevectors": 12, "frequency_cm-1": 53, "speed_km_per_s": 6.0, "lifetime_ps": 19, "percent_of_heat": 1.6}, {"branch": 3, "at": "q = (2/15, 1/15, 0)", "equivalent_wavevectors": 24, "frequency_cm-1": 78, "speed_km_per_s": 5.4, "lifetime_ps": 11, "percent_of_heat": 1.3}, {"branch": 3, "at": "q = (4/15, 2/15, 1/15)", "equivalent_wavevectors": 48, "frequency_cm-1": 139, "speed_km_per_s": 3.0, "lifetime_ps": 19, "percent_of_heat": 1.2}, {"branch": 3, "at": "q = (2/15, 1/15, 1/15)", "equivalent_wavevectors": 24, "frequency_cm-1": 88, "speed_km_per_s": 5.5, "lifetime_ps": 10, "percent_of_heat": 1.1}, {"branch": 3, "at": "q = (2/15, 2/15, 1/15)", "equivalent_wavevectors": 24, "frequency_cm-1": 106, "speed_km_per_s": 5.0, "lifetime_ps": 13, "percent_of_heat": 1.1}], "heat_capacity_weighted_anharmonic_linewidth_percent_of_frequency": 0.43, "cubic_forces_at_classical_thermal_displacements_percent_of_harmonic": 14, "four_phonon_percent_of_heat_carrying_phonons_scattering": 18, "tunnelling_percent_of_conductivity": 1}, "structure": {"cell": {"a": 3.784}, "sites": [["Cr", "1a", 0, 0, 0], ["Rh", "3c", 0, 0.5, 0.5]], "relaxed_in": "r²SCAN", "starting_structure": "a calculated one from the Materials Project"}, "ground_state": {"method": "r²SCAN", "program": "dft", "energy_above_hull_meV_per_atom": 0, "magnetic_order": "antiferromagnetic"}, "notes_on_the_results": {"notes": ["The conductivity would be 30% higher without four-phonon scattering, and 3% lower in the relaxation-time approximation.", "Our own correction for the longest sound waves, which phono3py's mesh samples poorly, gives 4% of the conductivity.", "A separate calculation of its harmonic spectrum, by frozen waves, found no imaginary mode at its own wavevectors.", "The remaining notes are on the crystal's structure and ground state.", "An estimate puts this formula's other structure higher. It rests on a stored DFT result in the DFT code's r²SCAN."]}, "run_times": {"this_property": ["Drawing of randomly displaced supercells: 1 s on 4 vCPUs (AMD EPYC).", "r²SCAN single point, 58 runs (spin-polarised): from 49 s (24 atoms, 60 k-points) to 9.2 min (40 atoms, 36 k-points) on 16 vCPUs, summing to 2.2 h.", "phono3py and FourPhonon, phonon Boltzmann transport with three-phonon scattering and randomly sampled four-phonon processes, after a fit of force constants to given forces (4 atoms, 3,375 three-phonon q-points): 85 s on 16 vCPUs (AMD EPYC).", "Together these used 35 vCPU-hours."]}}